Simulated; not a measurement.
{"formula": "Ca2ZrMoO6", "space_group": "P-1", "property": "band gap and magnetic moments under pressure", "method": {"name": "r²SCAN+U (U = 2.7 eV on Mo), from cells of slightly less and more volume with the shape and atoms relaxed, at 0 K", "program": "dft", "known_error": "In our tests of r²SCAN on nine mostly stiff crystals without moments, the gap's dE/d ln V was on average 1.0 eV from the measured one and its dE/dP 7 meV per GPa, though a soft crystal's error per GPa can be many times that, and those tests say nothing of a magnet's slopes."}, "notes": ["The remaining notes are on the crystal's structure and ground state.", "The gap in r²SCAN+U may be too narrow, but a U on Mo or W can also open a gap in a crystal that is really a metal.", "r²SCAN+U can choose the wrong magnetic order, or give one to a crystal that really has none."], "caution": "Some of these results are doubtful; see the notes after them.", "structure": {"cell": {"a": 5.569, "b": 5.593, "c": 5.641, "alpha": 60.28, "beta": 60.63, "gamma": 89.71}, "sites": [["Ca", "2i", 0.2547, 0.7566, 0.5182], ["Zr", "1a", 0, 0, 0], ["Mo", "1e", 0.5, 0.5, 0], ["O", "2i", 0.1898, 0.3202, -0.0002], ["O", "2i", 0.2662, 0.7543, 0.0998], ["O", "2i", 0.3068, 0.191, 0.5028]], "relaxed_in": "r²SCAN+U (U = 2.7 eV on Mo)", "starting_structure": "a calculated one from the Alexandria database"}, "values": {"gap_slope_with_pressure_meV_per_GPa": -4.0, "gap_slope_with_log_volume_eV": 0.68, "least_direct_gap_slope_with_log_volume_eV": 0.43, "log_moment_slope_with_log_volume": 0.23, "hydrostatic_bulk_modulus_GPa": 171}, "ground_state": {"method": "r²SCAN+U", "program": "dft", "energy_above_hull_meV_per_atom": 31, "band_gap_eV": 1.15, "magnetic_order": "antiferromagnetic"}, "notes_on_the_results": {"notes": ["With 2% less and more volume (steps of 0.02 in ln V), and the shape and atoms relaxed, in the same magnetic order, the pressure changes by +3.55 and −3.28 GPa, which is a bulk modulus of 171 GPa. Each 1% of volume changes a by 0.35%, b by 0.35% and c by 0.22%, and the angles too.", "The r²SCAN+U gap changes by −14 meV when squeezed and by +13 meV when stretched, so dE/d ln V is 0.68 eV and dE/dP is −4.0 meV per GPa.", "The least direct gap changes by −7 meV when squeezed and by +10 meV when stretched, so its dE/d ln V is 0.43 eV and its dE/dP is −2.5 meV per GPa.", "The integral of the spin density's size, which is 0.21 μB per atom, changes by −0.46% when squeezed and by +0.46% when stretched, so d ln m/d ln V is 0.23.", "A slope of under 1 eV in the volume is within the method's error, so even its sign is unsure."]}, "run_times": {"this_property": ["r²SCAN+U relaxation in a fixed cell, 9 runs (20 atoms, 150 k-points, spin-polarised): from 30 s (2 steps) to 67 s (5 steps) on 16 vCPUs (AMD EPYC), summing to 7.6 min.", "r²SCAN+U single point with band energies, 3 runs (20 atoms, 150 k-points, spin-polarised): from 33 s (bands at 63 k-points) to 51 s (bands at 83 k-points) on 16 vCPUs, summing to 2.0 min.", "Together these used 2.6 vCPU-hours."]}}